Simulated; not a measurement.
{"formula": "MgCoRuGe", "space_group": "F-43m", "property": "relaxed structure and formation energy", "method": {"name": "r²SCAN", "program": "dft", "known_error": "On magnetic metals in our tests, it missed measured formation enthalpies by 0.08 eV per atom and volumes by 2% on average. Its competing phases and elements may have used any of our builds. Put on one zero, their energies agreed within 0.13 meV per atom in nine of ten, but about one magnetic run in fifty ended in another state."}, "notes": ["A learned potential took the relaxation's first steps, and DFT finished it. No distortion of lower symmetry was looked for, except any that an order of spins or orbitals brings, so the crystal may be unstable against one.", "The hull is built from a list of measured and predicted phases of these elements, in the same method. Most of those were relaxed by a learned potential and then loosely by DFT, which in a few left the potential's cell as it was.", "In our tests the cohesive energies of 22 transition metals missed by 0.4 eV per atom on average, and a compound carries its elements' errors in proportion.", "The states at the Fermi level are averaged over about 0.1 eV.", "Our list of phases has no other structure of this formula, so none was compared.", "r²SCAN puts the magnetic metals Cr, Fe and Co too low in energy beside many of their compounds, so one that has been made can seem unstable, most of all where that element is among its competing phases. In our tests, the formation energies of CoSb, Co₂P, Zr₂Co, HfCo₂, FeGe, FeSi and Cr₃Si lay about 0.1 to 0.2 eV per atom above measured ones, but those of Pt's alloys with Cr or Fe (CrPt₃, FePt, FePt₃ and Fe₃Pt) lay about as far below."], "caution": "Some of these results are doubtful; see the notes after them.", "values": {"formation_energy_eV_per_atom": -0.112, "energy_above_hull_meV_per_atom": 166, "cohesive_energy_eV_per_atom": 4.26, "band_gap_eV": 0.0, "states_at_fermi_level_per_eV_per_atom": 0.28, "unenhanced_sommerfeld_coefficient_mJ_per_K2_per_mol_of_atoms": 0.67, "density_g_per_cm3": 8.14, "volume_Å3_per_atom": 13.11, "magnetic_order": "antiferromagnetic", "kind_of_order_is_decided_in_this_method": true, "net_moment_μB_per_formula_unit": 0.0, "dimensions_of_bonding": 3, "is_polar": false, "nearest_neighbours_Å": {"Co–Ge": 2.57, "Mg–Co": 2.57, "Mg–Ru": 2.57}, "neighbours": {"Mg": "4 Ru at 2.57 Å, 4 Co at 2.57 Å and 6 Ge at 2.97 Å", "Co": "4 Mg at 2.57 Å, 4 Ge at 2.57 Å and 6 Ru at 2.97 Å", "Ru": "4 Mg at 2.57 Å, 4 Ge at 2.57 Å and 6 Co at 2.97 Å", "Ge": "4 Co at 2.57 Å, 4 Ru at 2.57 Å and 6 Mg at 2.97 Å"}, "lowest_mixture_of_other_formulas": [{"formula": "MgRuGe", "space_group": "P4/nmm", "share_of_atoms": 0.75, "formation_energy_eV_per_atom": -0.371, "structure_is_from": "OQMD"}, {"formula": "Co", "share_of_atoms": 0.25}], "energy_above_that_mixture_meV_per_atom": 166}, "structure": {"cell": {"a": 5.942}, "sites": [["Mg", "4a", 0, 0, 0], ["Co", "4c", 0.25, 0.25, 0.25], ["Ru", "4d", 0.75, 0.75, 0.75], ["Ge", "4b", 0.5, 0.5, 0.5]], "relaxed_in": "r²SCAN", "before_relaxation": {"source": "a calculated one from the Open Quantum Materials Database", "space_group": "F-43m", "cell": {"a": 5.97}, "sites": [["Mg", "4a", 0, 0, 0], ["Co", "4c", 0.25, 0.25, 0.25], ["Ru", "4d", 0.75, 0.75, 0.75], ["Ge", "4b", 0.5, 0.5, 0.5]]}}, "notes_on_the_results": {"notes": ["The formation energy is relative to hcp Mg, ferromagnetic fcc Co (lower in r²SCAN than its usual form), hcp Ru and diamond Ge.", "Only some starts reach its moments, and DFT often gives such a metal moments that the real one lacks, so this one's may not be real.", "Its electrons could fill whole bands, but these overlap the next by at least 1.63 eV."]}, "run_times": {"relaxation_and_ground_state": ["The learned potential PET-OMat, first guess at the structure, which DFT may not use (4 atoms): 8 s on 4 vCPUs (AMD EPYC).", "r²SCAN single point, 11 runs: from 5 s (4 atoms, 9×9×9 k-mesh, light settings) to 35 s (8 atoms, 864 k-points, spin-polarised) on 4 vCPUs, summing to 2.1 min.", "r²SCAN relaxation, 3 runs (4 atoms): from 8 s (9×9×9 k-mesh, 4 steps) to 13 s (16×16×16 k-mesh, 4 steps) on 4 vCPUs (AMD EPYC), summing to 30 s.", "r²SCAN relaxation, 2 runs (8 atoms, spin-polarised): 11 s (392 k-points, 5 steps) and 15 s (864 k-points, 4 steps) on 16 vCPUs (AMD EPYC).", "r²SCAN single point with band energies (8 atoms, 864 k-points, bands at 213 k-points, spin-polarised): 20 s on 16 vCPUs (AMD EPYC).", "Together these used 23 vCPU-minutes."]}}